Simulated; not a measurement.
{"material": "V(110) on Al-ended V₂AlC(0001) (211 MAX structure)", "family": "metal films on conducting carbides and nitrides", "design": {"metal": "V(110)", "substrate": "V2AlC(0001):Al"}, "interface": "V(110) on Al-ended V₂AlC(0001) (211 MAX structure)", "metal_structure": "bcc", "model": "A clean film on a clean face, at 0 K. It is strained to a common cell with at least six of its atoms to a layer, and never to a smaller one or a multiple of that, even where the two lattices match, so it usually meets the face at many different sites. The work of adhesion is the work to part them, or twice the metal's surface energy if that is less. The contact angle follows from it by the Young–Dupré equation.", "method": "r²SCAN+rVV10 with PAW at 450 eV, in the DFT code. The learned potential PET-MAD searched for the face's reconstruction and the film's placing, and DFT relaxed the lowest that it found, with the ceramic's lower half held and the film's outer layers rigid. There is no dipole correction. Each material's crystal and surface energy, and an insulator's band edges, were calculated once beforehand, and aren't among this design's timed runs.", "check_against_measurements": {"summary": "The work of adhesion was compared with published wetting, mostly read at second hand (Samsonov 1980, Xiao 1996, Nicholas 1998, Frage 2002, and others). Nearly all is of liquid drops, whose works were divided by 0.78, the median ratio of the liquids' measured tensions to the calculated surface energies. Only six pairs on these crystals were scored, too few for a verdict. Changes between Ag, Cu, Co and Ni on TiN were 0.89 J/m² off, against 1.68 for predicting none. The one change of substrate was 2.7 J/m² off, against a single doubtful angle for Co on ZrN, so the least change is supported only for a change of metal. On TiN and TiC, Ag, Cu, Co and Sn came out 0.5 to 1.2 J/m² too high. Pairs that reacted in the laboratory or were disputed were left out, though some are allowed here, such as Co on TiC. The angle was not scored, and the height is unchecked. Those six are all on the rock salt structure. Two that were found later, Cu on Mo₂C and Ag on Ti₂SnC, were missed by 0.1 and 0.2 J/m². The second was calculated to wet fully, so its value is just twice silver's surface energy. The other structures are unchecked, as are films of Sb, Bi and compounds.", "properties": {"work of adhesion": {"bar": "missed, with an error in a change of 1.30 J/m² where at most 0.45 was allowed, on 4 independent changes where 8 were needed", "least_change_taken_as_resolved": "1.5 J/m²"}}}, "warnings": ["This face's ending names its highest atoms, or an ionic crystal's highest cation, which needn't make up its whole outer plane."], "work_of_adhesion_J_per_m2": 4.5, "work_to_part_J_per_m2": 4.5, "work_to_part_before_sides_relax_J_per_m2": 4.7, "work_to_part_by_PET_MAD_J_per_m2": 4.06, "given_back_as_sides_relax_J_per_m2": {"film": 0.15, "ceramic": 0.05}, "contact_angle_degrees": 57, "metal_surface_energy_J_per_m2": 2.92, "ceramic_surface_energy_mean_of_both_faces_J_per_m2": 2.72, "first_layer_above_highest_ceramic_atom_angstrom": 2.23, "first_layer_to_nearest_ceramic_atom": {"V–Al": {"least_angstrom": 2.64, "mean_angstrom": 2.68, "film_atoms": 9, "film_atoms_near_the_least": 9, "near_means_within_angstrom": 0.35}, "V–V": {"least_angstrom": 4.37, "mean_angstrom": 4.47, "film_atoms": 9, "film_atoms_near_the_least": 9, "near_means_within_angstrom": 0.35}, "V–C": {"least_angstrom": 5.6, "mean_angstrom": 5.65, "film_atoms": 9, "film_atoms_near_the_least": 9, "near_means_within_angstrom": 0.35}}, "in_the_top_angstrom_of_a_cell_of_the_bare_face": "1 Al", "area_angstrom2": 57.5, "film_principal_strains": [0.0299, -0.0099], "angle_as_laid_between_film_shortest_in_plane_bond_and_face_shortest_repeat_degrees": 0.0, "k_mesh": [5, 2, 1], "crystals": ["V₂AlC is indexed in P63/mmc, with a = 2.880 Å, c = 13.098 Å, as DFT relaxed it. It started from the Materials Project's entry mp-1025497, which PET-MAD relaxed first."], "structure_relaxed_by_PET_MAD": {"cell_angstrom": [[4.32, 2.494, 0.0], [-5.76, 9.977, 0.0], [0.0, 0.0, 30.556]], "elements": ["Al", "Al", "Al", "Al", "Al", "Al", "Al", "Al", "V", "V", "V", "V", "V", "V", "V", "V", "C", "C", "C", "C", "C", "C", "C", "C", "V", "V", "V", "V", "V", "V", "V", "V", "Al", "Al", "Al", "Al", "Al", "Al", "Al", "Al", "V", "V", "V", "V", "V", "V", "V", "V", "C", "C", "C", "C", "C", "C", "C", "C", "V", "V", "V", "V", "V", "V", "V", "V", "V", "V", "V", "V", "V", "V", "V", "V", "V", "V", "V", "V", "V", "V", "V", "V", "V", "V", "V", "V", "V", "V", "V", "V", "V", "V", "V", "V", "V", "V", "V", "V", "V", "V", "V", "V"], "positions_angstrom": [[-0.148, 8.23, 16.533], [-3.049, 8.285, 16.496], [1.443, 5.801, 16.479], [-1.514, 5.772, 16.514], [2.938, 3.398, 16.442], [0.044, 3.351, 16.452], [-1.481, 10.913, 16.441], [1.493, 0.937, 16.438], [-2.914, 6.632, 14.298], [-1.463, 9.141, 14.3], [-1.443, 4.142, 14.292], [-0.025, 6.63, 14.3], [0.026, 1.663, 14.277], [1.456, 4.15, 14.282], [-4.31, 9.16, 14.273], [2.901, 1.675, 14.266], [-0.013, 9.971, 13.165], [-2.877, 9.979, 13.142], [1.423, 7.468, 13.176], [-1.46, 7.471, 13.177], [2.885, 4.986, 13.154], [-0.006, 4.98, 13.166], [4.33, 2.5, 13.135], [1.449, 2.498, 13.141], [-0.013, 8.3, 12.044], [-2.881, 8.298, 12.035], [1.43, 5.818, 12.037], [-1.454, 5.811, 12.043], [2.885, 3.331, 12.018], [-0.002, 3.328, 12.028], [-1.433, 10.798, 12.025], [1.448, 0.833, 12.015], [-2.88, 6.651, 9.853], [-1.44, 9.145, 9.853], [-1.44, 4.157, 9.853], [0.0, 6.651, 9.853], [0.0, 1.663, 9.853], [1.44, 4.157, 9.853], [-4.32, 9.145, 9.853], [2.88, 1.663, 9.853], [-0.002, 8.315, 7.694], [-2.882, 8.315, 7.694], [1.438, 5.821, 7.694], [-1.442, 5.821, 7.694], [2.878, 3.327, 7.694], [-0.002, 3.327, 7.694], [-1.442, 10.81, 7.694], [1.438, 0.833, 7.694], [-0.002, 9.979, 6.545], [-2.882, 9.979, 6.545], [1.438, 7.484, 6.545], [-1.442, 7.484, 6.545], [2.878, 4.99, 6.545], [-0.002, 4.99, 6.545], [4.318, 2.496, 6.545], [1.438, 2.496, 6.545], [-2.882, 6.653, 5.5], [-1.442, 9.148, 5.5], [-1.442, 4.159, 5.5], [-0.002, 6.653, 5.5], [-0.002, 1.665, 5.5], [1.438, 4.159, 5.5], [-4.322, 9.148, 5.5], [2.878, 1.665, 5.5], [0.455, 12.102, 18.703], [-0.581, 10.0, 18.712], [2.511, 10.375, 18.772], [-1.302, 14.122, 18.619], [-2.618, 11.795, 18.631], [-2.83, 16.252, 18.659], [0.091, 16.449, 18.633], [-4.475, 18.187, 18.759], [-1.475, 18.514, 18.703], [2.119, 12.418, 20.821], [0.879, 10.216, 20.841], [-0.374, 8.004, 20.84], [0.327, 14.329, 20.758], [-0.956, 12.121, 20.786], [-1.368, 16.288, 20.764], [-2.685, 14.057, 20.748], [-3.08, 18.252, 20.822], [-4.375, 16.023, 20.796], [0.621, 12.281, 22.952], [-0.659, 10.064, 22.952], [2.381, 10.341, 22.952], [-1.139, 14.221, 22.952], [-2.419, 12.004, 22.952], [-2.899, 16.161, 22.952], [0.141, 16.438, 22.952], [-4.658, 18.101, 22.952], [-1.619, 18.378, 22.952], [2.141, 12.42, 25.056], [0.861, 10.202, 25.056], [-0.419, 7.986, 25.056], [0.381, 14.359, 25.056], [-0.899, 12.142, 25.056], [-1.379, 16.299, 25.056], [-2.659, 14.082, 25.056], [-3.139, 18.239, 25.056], [-4.418, 16.022, 25.056]]}, "structure_relaxed_by_DFT": {"cell_angstrom": [[4.32, 2.494, 0.0], [-5.76, 9.977, 0.0], [0.0, 0.0, 30.556]], "elements": ["Al", "Al", "Al", "Al", "Al", "Al", "Al", "Al", "V", "V", "V", "V", "V", "V", "V", "V", "C", "C", "C", "C", "C", "C", "C", "C", "V", "V", "V", "V", "V", "V", "V", "V", "Al", "Al", "Al", "Al", "Al", "Al", "Al", "Al", "V", "V", "V", "V", "V", "V", "V", "V", "C", "C", "C", "C", "C", "C", "C", "C", "V", "V", "V", "V", "V", "V", "V", "V", "V", "V", "V", "V", "V", "V", "V", "V", "V", "V", "V", "V", "V", "V", "V", "V", "V", "V", "V", "V", "V", "V", "V", "V", "V", "V", "V", "V", "V", "V", "V", "V", "V", "V", "V", "V"], "positions_angstrom": [[-0.162, 8.231, 16.422], [-3.054, 8.245, 16.406], [1.444, 5.836, 16.421], [-1.504, 5.771, 16.427], [2.951, 3.445, 16.398], [0.047, 3.393, 16.408], [-1.497, 10.912, 16.381], [1.484, 0.979, 16.385], [-2.902, 6.627, 14.265], [-1.45, 9.142, 14.262], [-1.443, 4.146, 14.25], [-0.018, 6.63, 14.259], [0.023, 1.674, 14.235], [1.453, 4.158, 14.244], [-4.31, 9.161, 14.248], [2.901, 1.68, 14.232], [-0.006, 9.974, 13.141], [-2.874, 9.982, 13.125], [1.426, 7.471, 13.138], [-1.455, 7.473, 13.146], [2.887, 4.989, 13.12], [-0.004, 4.982, 13.13], [4.334, 2.504, 13.113], [1.453, 2.502, 13.112], [-0.01, 8.307, 12.006], [-2.883, 8.307, 12.005], [1.434, 5.82, 12.0], [-1.451, 5.816, 12.005], [2.889, 3.332, 11.99], [0.002, 3.33, 11.994], [-1.433, 10.806, 11.997], [1.452, 0.834, 11.99], [-2.88, 6.651, 9.853], [-1.44, 9.145, 9.853], [-1.44, 4.157, 9.853], [0.0, 6.651, 9.853], [0.0, 1.663, 9.853], [1.44, 4.157, 9.853], [-4.32, 9.145, 9.853], [2.88, 1.663, 9.853], [-0.002, 8.315, 7.694], [-2.882, 8.315, 7.694], [1.438, 5.821, 7.694], [-1.442, 5.821, 7.694], [2.878, 3.327, 7.694], [-0.002, 3.327, 7.694], [-1.442, 10.81, 7.694], [1.438, 0.833, 7.694], [-0.002, 9.979, 6.545], [-2.882, 9.979, 6.545], [1.438, 7.484, 6.545], [-1.442, 7.484, 6.545], [2.878, 4.99, 6.545], [-0.002, 4.99, 6.545], [4.318, 2.496, 6.545], [1.438, 2.496, 6.545], [-2.882, 6.653, 5.5], [-1.442, 9.148, 5.5], [-1.442, 4.159, 5.5], [-0.002, 6.653, 5.5], [-0.002, 1.665, 5.5], [1.438, 4.159, 5.5], [-4.322, 9.148, 5.5], [2.878, 1.665, 5.5], [0.428, 12.104, 18.653], [-0.692, 9.963, 18.704], [2.474, 10.374, 18.73], [-1.299, 14.174, 18.616], [-2.653, 11.856, 18.631], [-2.836, 16.301, 18.64], [0.091, 16.5, 18.616], [-4.513, 18.23, 18.676], [-1.482, 18.538, 18.663], [2.079, 12.417, 20.712], [0.852, 10.214, 20.744], [-0.38, 8.008, 20.742], [0.295, 14.346, 20.656], [-0.988, 12.125, 20.676], [-1.373, 16.326, 20.662], [-2.705, 14.086, 20.645], [-3.084, 18.274, 20.72], [-4.372, 16.059, 20.692], [0.613, 12.292, 22.766], [-0.667, 10.075, 22.766], [2.373, 10.352, 22.766], [-1.147, 14.232, 22.766], [-2.427, 12.015, 22.766], [-2.907, 16.172, 22.766], [0.133, 16.449, 22.766], [-4.667, 18.111, 22.766], [-1.627, 18.388, 22.766], [2.133, 12.43, 24.871], [0.853, 10.213, 24.871], [-0.427, 7.996, 24.871], [0.373, 14.37, 24.871], [-0.907, 12.153, 24.871], [-1.387, 16.31, 24.871], [-2.667, 14.093, 24.871], [-3.147, 18.25, 24.871], [-4.427, 16.033, 24.871]]}, "run_times": ["search of a film's placings with PET-MAD (100 atoms): 51 s on 16 vCPUs (AMD EPYC).", "r²SCAN+rVV10 relaxation of a slab, 5 runs (36 to 100 atoms): 33 to 215 s each on 16 vCPUs (AMD EPYC, Intel Xeon)."]}